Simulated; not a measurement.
{"material": "amorphous Ge₂₆Te₇₄", "family": "chalcogenide glasses", "design": {"Ge": 26, "As": 0, "Sb": 0, "Si": 0, "Ga": 0, "chalcogens": {"Te": 100}}, "nominal_atomic_percent": {"Ge": 26, "Te": 74.0}, "method": "A learned potential (a NEP fitted to r²SCAN-D3) cooled 16 melts of about 400 atoms from 1400 K at 0.5 K/ps in LAMMPS. The melts were cooled under 0.1 GPa, which was then released. The densities and neighbours are the potential's, at 300 K, over the 16 that stayed amorphous. The mean coordination counts an atom's neighbours, which lie within 1.18 times the sum of the covalent radii. The neighbours are counted in the same way. The rest are means over small cells, which the potential quenched faster. r²SCAN-D3 in the DFT code relaxed the atoms without spin, in a cell whose volume the potential had set, and HSE06 was run on the result. A gap lies between a cell's highest filled and lowest empty levels at Γ. The gap without tail states leaves about four orbitals per hundred atoms out of each band. The formation energy is from the elements' crystals, with no correction. The quench is many orders of magnitude faster than any real melt's, and the glass has no hydrogen or pores, so a deposited film may be denser or lighter. This composition may crystallise or unmix when it is really melted. In tests r²SCAN-D3 lowered the potential's resting cells by 20 to 75 meV/atom, so the potential's structures are approximate.", "check_against_measurements": {"summary": "This method's density was compared with 44 bulk chalcogenide glasses. It was 5% low on average and 12% low at worst, and a change between any two was off by 4.4% (root mean square). Between like glasses of one series it did no better than keeping the volume of an atom constant. The error follows the composition, for a reason that is unchecked. Ge–As–Se glasses with at most 25% Ge and at least 60% Se were 6 to 10% too light and GeS₂ 12%, while selenides with 33 to 40% Ge were within 2%, glasses with Ga within about 3%, and tellurides 0 to 5% too light. The number density is the same quantity over the known mean mass, so it has the same errors. No deposited film was compared, and nor was any gap, formation energy or coordination number.", "properties": {"density": {"bar": "met", "least_change_taken_as_resolved": "13%"}, "number density": {"bar": "met", "least_change_taken_as_resolved": "13%"}}}, "density_g_per_cm3": {"mean": 5.307, "standard_error": 0.009}, "atoms_per_nm3": {"mean": 28.208, "standard_error": 0.046}, "mean_coordination": {"mean": 2.665, "standard_error": 0.008}, "formation_energy_ev_per_atom": {"mean": 0.066, "standard_error": 0.004}, "r2scan_gap_ev": {"mean": 0.562, "standard_error": 0.048}, "r2scan_gap_without_tail_states_ev": {"mean": 0.949, "standard_error": 0.024}, "hse06_gap_ev": {"mean": 0.836, "standard_error": 0.077}, "hse06_gap_without_tail_states_ev": {"mean": 1.289, "standard_error": 0.032}, "each_glass_density_g_per_cm3": [5.353, 5.334, 5.333, 5.256, 5.319, 5.316, 5.303, 5.341, 5.328, 5.343, 5.227, 5.27, 5.287, 5.283, 5.326, 5.299], "neighbours": {"Ge": {"Ge": {"number": 0.201, "distance_angstrom": 2.547}, "Te": {"number": 3.696, "distance_angstrom": 2.665}}, "Te": {"Ge": {"number": 1.299, "distance_angstrom": 2.665}, "Te": {"number": 0.934, "distance_angstrom": 2.884}}}, "small_cells": {"asked": 6, "relaxed": 6, "with_hse06": 6, "whose_relaxation_ended_early": 0, "with_crystalline_order": 0}, "run_times": ["a learned potential's quench at 0.5 K/ps in LAMMPS, 4 melts to a run, 4 runs (400 atoms): 6,241 to 7,500 s each on 4 vCPUs (AMD EPYC).", "a learned potential's quench of 6 small cells in LAMMPS (81 atoms): 251 s on 4 vCPUs (AMD EPYC).", "r²SCAN-D3 relaxation, 6 runs (80 to 81 atoms): 329 to 722 s each on 16 vCPUs (AMD EPYC, Intel Xeon).", "r²SCAN-D3 single point, 6 runs (80 to 81 atoms): 10 to 16 s each on 16 vCPUs (AMD EPYC).", "HSE06 single point, 6 runs (80 to 81 atoms): 29 to 68 s each on 16 vCPUs (AMD EPYC, Intel Xeon)."]}